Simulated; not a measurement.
{"formula": "BiO(IO3)", "space_group": "Pca2_1", "property": "the gap and the moments in a hybrid functional", "method": {"name": "a hybrid functional, starting from the crystal as relaxed in r²SCAN+rVV10", "program": "dft", "settings": {"hybrid": "B3LYP"}, "run_in": "B3LYP", "as_run": ["The DFT code calculated the crystal as relaxed in r²SCAN+rVV10, with no atom moved, in B3LYP, which has 20% exact exchange at every range, with parameters fitted to molecules."], "in_general": "Bands and any moments are made self-consistent in the hybrid from the ground state's magnetic order, with atoms held and without spin–orbit coupling. The less a crystal screens, the more exact exchange it needs. In our tests against 125 nonmagnetic solids' measured gaps, HSE06 was mostly nearer where PBE0 gave under 5 eV, which averaged 0.5 too wide. PBE0 was nearer above. Beyond 6.5 eV both fell short. The DFT code gives the levels and the moments, and our own scripts find the band edges among them.", "caveats": ["Spin–orbit coupling, which is left out, may narrow this gap. In our tests on 266 insulators with bismuth, pooled over methods from PBE and r²SCAN to hybrids and G₀W₀, it took 0.45 eV off the gap in the median, and up to 1.7."]}, "notes": ["The DFT code calculated the crystal as relaxed in r²SCAN+rVV10, with no atom moved, in B3LYP, which has 20% exact exchange at every range, with parameters fitted to molecules."], "values": {"band_gap_by_B3LYP_in_eV": 3.96}, "structure": {"cell": {"a": 5.621, "b": 11.016, "c": 5.702}, "sites": [["Bi", "4a", 0.016, 0.1102, 0], ["I", "4a", 0.0021, 0.368, 0.4776], ["O", "4a", 0.1177, 0.2189, 0.3859], ["O", "4a", 0.1531, 0.7017, 0.227], ["O", "4a", 0.2398, 0.001, 0.7359], ["O", "4a", 0.2418, 0.4315, 0.1342]], "relaxed_in": "r²SCAN+rVV10", "starting_structure": "a measured one from the Crystallography Open Database"}, "notes_on_the_results": {"notes": ["Band gap (B3LYP): 3.96 eV, indirect, from a point near k = (0.41, 0.49, 0) to the zone-boundary point k = (0, 0.5, 0). The least direct gap is 4.21 eV, at the zone-boundary point k = (0, 0.5, 0). Spin–orbit coupling, which is left out, may narrow this gap. In our tests on 266 insulators with bismuth, pooled over methods from PBE and r²SCAN to hybrids and G₀W₀, it took 0.45 eV off the gap in the median, and up to 1.7. r²SCAN+rVV10's own gap is 2.77 eV, and its least direct gap is 3.02 eV. Here k is in the reciprocal axes of the conventional cell."]}, "run_times": {"this_calculation": ["B3LYP single point with band energies (24 atoms, 24 k-points, bands at 7 k-points): 58 s on 16 vCPUs (AMD EPYC)."]}}